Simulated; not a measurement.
{"material": "amorphous SiO₂/largely crystalline HfO₂ with an oxide layer of 75% Ta and 25% Y", "family": "dipole layers between amorphous silica and largely crystalline hafnia", "design": {"dopant": "Ta", "codopant": "Y", "share": 25}, "added_cations_1e14_per_cm2": {"Ta": 5.44, "Y": 1.81}, "method": "Learned potentials made this structure. NEP89 quenched the two films, and PET-MAD relaxed them, and then, with every mass set to 25 u, melted the middle of the stack at 5000 K, held it at 3200 K for 4.5 ps, cooled it to 1400 K in 9 ps and then to 100 K, and relaxed it. r²SCAN at 500 eV (PAW, Γ point, dipole correction) then relaxed it for up to 12 steps, towards 0.12 eV/Å. Atoms tagged 0 stayed where the potentials put them, and those tagged 2 moved as one body. The undoped stacks' and crystalline oxides' values were calculated beforehand in the DFT code, with the same PAW files. A threshold shift is the vacuum step of a blank, which is the same stack with a layer of HfO₂, less this stack's.", "check_against_measurements": "This method missed its check: for six elements, differences between mean shifts were 0.32 V off, where 0.25 was allowed and predicting no change gives 0.44. That supports a large change's direction, and not its size. The other quantities are unchecked. Measured with Y alone, in other stacks: −0.14 V for 0.1 nm of its oxide, and −0.22 V for 0.7 nm (Zheng et al., IEEE Transactions on Electron Devices, 2022).", "limits": "There is no silicon channel, gate metal or fixed charge, and the layer was put at the interface by hand. The potentials have no explicit long-range electrostatics. PET-MAD's energies favour large dipoles more than r²SCAN's do, so it probably exaggerates differences between layers. The slab's free faces can set its gap. The melt's height is fixed by an assumed volume for each oxide, which the added thickness mostly repeats.", "note": "This is one small glass. Its step scatters from glass to glass by 0.6 to 1.2 V, depending on the layer, so only the mean of many is a prediction. A state's shares are as the DFT code divides it among the atoms, and another division would give other shares.", "zero_of_the_shifts": "The blank only adds HfO₂ to HfO₂, which should shift nothing, yet its vacuum step lies 0.26 ± 0.05 V from that of the stack with no layer, for an unknown cause. So the zero of these shifts is unsure by about that much, and those from the blank were mostly more negative than the measured ones. This layer's mean shift is negative from the blank and positive from the stack with no layer, so the calculation doesn't show which way it moves a threshold.", "threshold_shift_of_all_cells_V": {"mean": -0.207, "standard_error": 0.069, "cells": 126, "mean_from_the_stack_with_no_layer": 0.056}, "r2SCAN": {"vacuum_step_hafnia_less_silica_eV": -1.541, "slab_gap_eV": 3.519, "highest_filled_state_shares": {"Si": 0.02, "O": 0.94, "Hf": 0.02, "Ta": 0.02, "Y": 0.0}, "lowest_empty_state_shares": {"Si": 0.0, "O": 0.45, "Hf": 0.54, "Ta": 0.0, "Y": 0.0}, "threshold_shift_V": 0.001, "largest_force_left_eV_per_angstrom": 0.109, "dopants": {"Ta": {"effective_coordination_number": 4.9, "oxygen_bond_angstrom": 1.931, "share_of_its_oxygens_on_Si": 0.3, "share_of_its_oxygens_on_Hf": 0.39}, "Y": {"effective_coordination_number": 5.59, "oxygen_bond_angstrom": 2.311, "share_of_its_oxygens_on_Si": 0.27, "share_of_its_oxygens_on_Hf": 0.64}}, "Si_O_Si_bridges": 41, "oxygens_on_one_Si": 13, "O_O_bonds": 0}, "structure_from_the_learned_potentials": {"cell_angstrom": [10.5, 10.5, 30.0], "elements": "Si O Si O O O O Si Si Si O Si Si O O O O O Si O O O Si Si O O Si O O Si Si O Si O O O O O Si O O Si O O O O O Si Si O O O O Si Si O O O O O O Si Si O O O O Si O Si O O O Hf Hf O Hf Hf O Hf Hf O O O O O O O O O Hf Hf Hf O O O O O O O Hf Hf Hf Hf O O O O Hf O O O Hf O O Hf O O O O O Hf O O O O O Hf O O O O Hf O Hf Hf Hf Hf O O O O O Hf O O O Ta Y O O Ta O Ta O O Ta O O O Y O Ta O O O O O O Ta", "tags": "11111001000011011001110101010110000100111000010100101100000111001011101122211121121121111122211112121112121211111212221211212212111211111211122111111111111111111111111111", "positions_angstrom": [[7.797, 6.903, 9.733], [8.899, 10.272, 12.831], [2.062, 4.685, 11.635], [3.293, 0.898, 12.415], [7.13, 0.408, 9.709], [4.228, 0.771, 6.052], [3.615, 0.023, 8.407], [0.009, 5.136, 9.67], [8.544, 1.323, 6.168], [1.654, 8.799, 6.673], [7.317, 7.693, 6.15], [6.32, 3.353, 6.204], [8.532, 5.251, 13.528], [7.003, 3.287, 10.287], [10.498, 6.438, 8.594], [7.41, 6.393, 13.231], [9.325, 4.012, 9.691], [3.289, 8.769, 6.503], [4.272, 9.977, 7.022], [6.834, 7.948, 10.411], [0.67, 0.762, 12.216], [5.037, 5.468, 14.334], [1.027, 1.058, 5.884], [5.81, 3.095, 9.223], [3.034, 5.487, 8.069], [4.963, 1.853, 9.869], [7.544, 6.204, 6.792], [9.005, 6.365, 10.492], [8.376, 9.32, 8.033], [5.754, 0.584, 10.538], [8.472, 3.422, 10.915], [3.107, 3.1, 7.178], [0.102, 6.146, 7.014], [7.594, 2.522, 5.62], [7.888, 10.376, 5.752], [8.975, 1.988, 11.406], [9.104, 5.886, 6.485], [1.35, 9.315, 8.214], [1.999, 1.452, 11.582], [9.635, 10.425, 10.116], [0.708, 5.376, 11.09], [2.081, 4.222, 7.714], [1.308, 1.248, 7.489], [0.946, 4.78, 6.706], [2.177, 1.953, 5.105], [1.962, 3.052, 11.703], [8.712, 1.345, 7.813], [5.216, 8.084, 10.658], [7.343, 9.203, 6.753], [6.665, 4.953, 6.212], [6.012, 0.96, 12.102], [1.139, 9.95, 5.625], [4.939, 9.666, 10.533], [3.978, 5.61, 9.37], [8.544, 0.18, 8.937], [5.803, 9.532, 7.144], [6.145, 2.661, 7.683], [0.892, 7.412, 6.364], [7.179, 6.339, 8.371], [8.524, 4.263, 12.278], [1.192, 4.029, 9.047], [9.671, 0.575, 11.647], [2.012, 0.276, 8.601], [4.918, 3.121, 5.367], [3.328, 5.111, 10.735], [10.025, 1.533, 5.524], [1.924, 0.926, 10.049], [0.303, 0.917, 16.186], [5.183, 4.567, 9.121], [3.613, 2.255, 5.878], [4.48, 7.158, 9.547], [6.64, 8.958, 13.804], [1.957, 9.67, 23.046], [8.963, 7.998, 24.176], [0.224, 5.562, 22.568], [8.776, 8.734, 15.493], [9.011, 2.611, 21.971], [0.36, 5.5, 18.536], [8.972, 4.572, 23.073], [3.657, 5.36, 18.693], [5.308, 8.108, 20.46], [7.214, 6.753, 24.304], [3.462, 3.686, 17.458], [8.912, 1.818, 20.024], [5.461, 1.606, 23.75], [4.399, 8.071, 14.943], [7.414, 6.175, 20.564], [3.714, 6.407, 20.651], [8.841, 9.795, 19.272], [10.457, 3.594, 18.094], [3.704, 0.27, 23.583], [7.205, 0.27, 23.594], [5.46, 8.007, 24.169], [3.424, 9.109, 20.47], [3.694, 3.651, 21.572], [0.316, 5.928, 16.553], [1.902, 1.6, 19.874], [3.716, 9.192, 24.886], [7.177, 8.813, 20.77], [8.964, 1.602, 23.766], [10.432, 0.464, 19.76], [1.764, 2.673, 17.979], [3.863, 0.589, 19.784], [3.724, 5.565, 22.566], [0.382, 9.011, 20.416], [1.963, 1.606, 23.748], [5.294, 4.494, 19.411], [1.952, 7.099, 22.369], [5.422, 0.979, 16.812], [3.67, 1.167, 21.791], [9.218, 6.929, 18.543], [7.233, 1.1, 21.781], [1.95, 2.672, 21.935], [5.474, 4.579, 23.063], [4.293, 5.926, 16.787], [0.203, 0.268, 23.593], [5.454, 7.098, 22.364], [3.713, 6.751, 24.307], [5.972, 9.514, 16.776], [0.209, 9.188, 24.894], [3.953, 0.221, 15.043], [7.2, 0.411, 19.779], [7.203, 9.191, 24.895], [4.475, 2.889, 14.024], [1.973, 4.576, 23.064], [0.214, 6.747, 24.313], [7.259, 3.656, 21.368], [7.229, 5.562, 22.566], [0.2, 3.64, 21.537], [5.458, 1.816, 20.103], [2.228, 5.379, 13.036], [5.462, 9.671, 23.034], [7.149, 4.564, 19.446], [0.193, 6.304, 20.599], [1.26, 5.905, 14.658], [8.977, 7.891, 20.28], [5.415, 2.657, 21.958], [1.96, 8.002, 24.175], [2.022, 6.81, 18.641], [5.461, 9.906, 19.352], [0.184, 1.112, 21.77], [8.966, 7.095, 22.368], [8.957, 9.666, 23.049], [1.939, 7.702, 20.409], [9.264, 1.032, 15.615], [6.568, 7.033, 15.831], [7.058, 1.349, 17.912], [5.775, 7.142, 13.807], [7.989, 2.917, 16.362], [5.687, 3.001, 16.306], [9.899, 6.026, 13.923], [4.802, 1.191, 13.581], [1.848, 7.775, 14.647], [5.177, 7.832, 16.828], [2.481, 4.444, 15.309], [4.917, 7.507, 12.135], [7.997, 10.03, 14.493], [6.53, 0.946, 14.867], [3.679, 1.074, 17.847], [1.2, 2.236, 16.054], [8.708, 6.576, 16.299], [0.408, 0.746, 17.846], [2.743, 9.175, 15.462], [7.904, 4.684, 17.666], [3.298, 8.709, 17.138], [1.988, 4.367, 19.304], [1.134, 10.16, 15.579], [5.339, 7.234, 18.677], [8.187, 4.531, 14.943], [4.268, 4.271, 15.645]]}, "structure_after_r2SCAN": {"cell_angstrom": [10.5, 10.5, 30.0], "elements": "Si O Si O O O O Si Si Si O Si Si O O O O O Si O O O Si Si O O Si O O Si Si O Si O O O O O Si O O Si O O O O O Si Si O O O O Si Si O O O O O O Si Si O O O O Si O Si O O O Hf Hf O Hf Hf O Hf Hf O O O O O O O O O Hf Hf Hf O O O O O O O Hf Hf Hf Hf O O O O Hf O O O Hf O O Hf O O O O O Hf O O O O O Hf O O O O Hf O Hf Hf Hf Hf O O O O O Hf O O O Ta Y O O Ta O Ta O O Ta O O O Y O Ta O O O O O O Ta", "tags": "11111001000011011001110101010110000100111000010100101100000111001011101122211121121121111122211112121112121211111212221211212212111211111211122111111111111111111111111111", "positions_angstrom": [[7.765, 6.927, 9.74], [8.85, 10.336, 12.831], [2.039, 4.726, 11.654], [3.266, 0.909, 12.404], [7.126, 0.417, 9.712], [4.228, 0.771, 6.052], [3.615, 0.023, 8.407], [0.011, 5.126, 9.643], [8.544, 1.323, 6.168], [1.654, 8.799, 6.673], [7.317, 7.693, 6.15], [6.32, 3.353, 6.204], [8.388, 5.32, 13.485], [6.993, 3.256, 10.259], [10.498, 6.438, 8.594], [7.286, 6.492, 13.228], [9.281, 4.06, 9.657], [3.289, 8.769, 6.503], [4.272, 9.977, 7.022], [6.772, 7.954, 10.402], [0.66, 0.782, 12.214], [4.886, 5.596, 14.326], [1.027, 1.058, 5.884], [5.788, 3.105, 9.212], [3.034, 5.487, 8.069], [4.935, 1.868, 9.848], [7.544, 6.204, 6.792], [8.981, 6.438, 10.51], [8.376, 9.32, 8.033], [5.744, 0.616, 10.531], [8.445, 3.46, 10.892], [3.107, 3.1, 7.178], [0.102, 6.146, 7.014], [7.594, 2.522, 5.62], [7.888, 10.376, 5.752], [9.02, 2.066, 11.426], [9.104, 5.886, 6.485], [1.35, 9.315, 8.214], [1.98, 1.486, 11.577], [9.621, 10.459, 10.132], [0.668, 5.356, 11.076], [2.081, 4.222, 7.714], [1.308, 1.248, 7.489], [0.946, 4.78, 6.706], [2.177, 1.953, 5.105], [1.955, 3.088, 11.74], [8.712, 1.345, 7.813], [5.162, 8.124, 10.636], [7.343, 9.203, 6.753], [6.665, 4.953, 6.212], [5.99, 1.026, 12.09], [1.139, 9.95, 5.625], [4.918, 9.708, 10.52], [3.962, 5.627, 9.377], [8.544, 0.18, 8.937], [5.803, 9.532, 7.144], [6.145, 2.661, 7.683], [0.892, 7.412, 6.364], [7.179, 6.339, 8.371], [8.376, 4.337, 12.233], [1.184, 4.015, 9.039], [9.654, 0.618, 11.654], [2.012, 0.276, 8.601], [4.918, 3.121, 5.367], [3.302, 5.134, 10.74], [10.025, 1.533, 5.524], [1.92, 0.961, 10.041], [0.128, 1.037, 16.197], [5.175, 4.586, 9.141], [3.613, 2.255, 5.878], [4.435, 7.184, 9.532], [6.507, 9.082, 13.798], [1.723, 9.741, 23.035], [8.729, 8.07, 24.165], [-0.01, 5.633, 22.557], [8.624, 8.805, 15.482], [8.777, 2.684, 21.977], [0.176, 5.626, 18.514], [8.739, 4.644, 23.062], [3.471, 5.497, 18.662], [5.029, 8.201, 20.456], [6.98, 6.825, 24.293], [3.246, 3.837, 17.426], [8.659, 1.938, 20.007], [5.227, 1.678, 23.739], [4.244, 8.215, 14.892], [7.316, 6.116, 20.516], [3.485, 6.511, 20.65], [8.6, 9.892, 19.282], [10.26, 3.717, 18.165], [3.47, 0.342, 23.572], [6.971, 0.342, 23.584], [5.227, 8.078, 24.158], [3.151, 9.225, 20.474], [3.459, 3.737, 21.565], [0.155, 5.991, 16.515], [1.666, 1.719, 19.898], [3.482, 9.264, 24.875], [6.934, 8.791, 20.71], [8.73, 1.674, 23.755], [10.188, 0.553, 19.75], [1.572, 2.806, 18.009], [3.62, 0.7, 19.795], [3.49, 5.637, 22.555], [0.142, 9.1, 20.392], [1.729, 1.678, 23.737], [5.126, 4.65, 19.38], [1.718, 7.171, 22.358], [5.156, 1.063, 16.807], [3.441, 1.254, 21.793], [9.018, 7.012, 18.481], [6.998, 1.122, 21.761], [1.718, 2.754, 21.929], [5.24, 4.65, 23.052], [4.052, 6.055, 16.722], [-0.031, 0.34, 23.582], [5.22, 7.17, 22.353], [3.479, 6.823, 24.296], [5.751, 9.621, 16.84], [-0.025, 9.26, 24.884], [3.858, 0.377, 15.047], [6.964, 0.501, 19.748], [6.969, 9.263, 24.884], [4.406, 3.011, 13.914], [1.739, 4.648, 23.054], [-0.02, 6.819, 24.302], [7.007, 3.692, 21.425], [6.995, 5.634, 22.555], [-0.036, 3.718, 21.538], [5.22, 1.946, 20.094], [2.148, 5.519, 13.014], [5.229, 9.743, 23.023], [6.972, 4.488, 19.422], [-0.03, 6.396, 20.583], [1.11, 5.999, 14.619], [8.746, 7.933, 20.245], [5.173, 2.736, 21.966], [1.726, 8.073, 24.164], [1.827, 6.943, 18.625], [5.212, 10.013, 19.414], [-0.067, 1.183, 21.76], [8.732, 7.167, 22.357], [8.723, 9.737, 23.038], [1.698, 7.8, 20.41], [9.091, 1.118, 15.615], [6.383, 7.16, 15.836], [6.801, 1.468, 17.916], [5.652, 7.257, 13.799], [7.711, 2.954, 16.266], [5.421, 3.057, 16.264], [9.775, 6.058, 13.864], [4.762, 1.304, 13.555], [1.669, 7.885, 14.625], [4.952, 7.944, 16.795], [2.302, 4.465, 15.209], [4.818, 7.583, 12.114], [7.904, 10.12, 14.479], [6.448, 1.06, 14.892], [3.441, 1.204, 17.864], [0.969, 2.392, 16.097], [8.515, 6.612, 16.273], [0.214, 0.824, 17.848], [2.574, 9.316, 15.374], [7.647, 4.71, 17.614], [3.076, 8.839, 17.055], [1.818, 4.497, 19.307], [0.984, 10.323, 15.537], [5.022, 7.363, 18.656], [8.015, 4.604, 14.896], [4.07, 4.385, 15.598]]}, "run_times": ["melt and quench of 2 cells with the learned potential PET-MAD, 64 runs (170 atoms): 2,291 to 6,774 s each on 4 vCPUs (AMD EPYC, Intel Xeon).", "r²SCAN relaxation, 128 runs (170 atoms): 118 to 1,296 s each on 16 vCPUs (AMD EPYC, Intel Xeon).", "HSE06 single point, 4 runs (170 atoms): 442 to 1,157 s each on 16 vCPUs (AMD EPYC)."]}